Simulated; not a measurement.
{"series": "A molecule breaks one of a surface atom's bonds (the etchant: HF; the proton's relay: HF; the surface: Si₀.₅Ge₀.₅(100), with OH on each dimer's Si and H on its Ge, on alternate sides of the row; the site: 6; the atom's end groups: (OH); the atom's bonds to the solid: 3; the kind of bond: one to the solid)", "what_changes": "the bond", "about": "These values are gathered from the members' own records, and the series may have further members that aren't given here. A pair of members is compared in the methods that have both. The methods disagree on it if two put it in opposite orders, each by more than any stated margin, and it's otherwise too close to tell if one is within that margin. Signs are counted likewise. A percentage is null where the mean size is within the margin. Agreement between methods doesn't show that they're right.", "quantities": [{"quantity": "the barrier from the lowest earlier minimum on the surface to the saddle, in eV", "methods_and_checks": [{"for": ["to *GeH (a dimer bond)"], "about": "Plane-wave PAW DFT on slabs in VASP 6.6.1, with no zero-point terms. A learned potential proposed the structures, r²SCAN+rVV10 converged them, and any other method is a single point on those. Where 17 saddles from the same search were set against experiments, mostly for small molecules on silicon and metals, r²SCAN+rVV10's energy from the gas was off by 0.38 eV on average (70% of their mean size), and too low in 16. Against seven measured activation energies of eliminations from silanes, halodisilanes and germanes in the gas, r²SCAN+rVV10 with zero-point terms was off by 0.18 eV on average (8%), and missed our mark on the changes between like reactions (0.28 eV off, or about 100% of their mean size). On those molecules ωB97M-V (7%) and CCSD(T) (5%) met our marks. The highest step of one atom's removal didn't predict the measured activation energies of eight whole etches of Si and SiO₂, and missed our mark. Three of those, all by halogens or their atoms, had a stage for which no path to a stable product was found, and the other five were off by 0.8 eV on average (about 80%). These checks, and any counts of repeated searches, are from calculations in our DFT code, another code. The quickest 26 of 28 steps that were searched afresh in both codes had the same sort of outcome, though in one a search found only a part of the path. Their r²SCAN+rVV10 barriers and other energies differed by a mean 0.018 eV (under 2%), and by at most 0.05 eV but for two reaction energies (0.13 and 0.28 eV), whose searches probably found different products. The other 2 weren't compared. RPBE has no dispersion term, so can put a state that dispersion binds, as it does a large adsorbed molecule, far too high. The methods' agreement is therefore also counted without it."}, {"for": ["to *Si (a back bond)"], "about": "Plane-wave PAW DFT on slabs in VASP 6.6.1, with no zero-point terms. A learned potential proposed the structures, r²SCAN+rVV10 converged them, and any other method is a single point on those. Where 17 saddles from the same search were set against experiments, mostly for small molecules on silicon and metals, r²SCAN+rVV10's energy from the gas was off by 0.38 eV on average (70% of their mean size), and too low in 16. Against seven measured activation energies of eliminations from silanes, halodisilanes and germanes in the gas, r²SCAN+rVV10 with zero-point terms was off by 0.18 eV on average (8%), and missed our mark on the changes between like reactions (0.28 eV off, or about 100% of their mean size). On those molecules ωB97M-V (7%) and CCSD(T) (5%) met our marks. The highest step of one atom's removal didn't predict the measured activation energies of eight whole etches of Si and SiO₂, and missed our mark. Three of those, all by halogens or their atoms, had a stage for which no path to a stable product was found, and the other five were off by 0.8 eV on average (about 80%). These checks, and any counts of repeated searches, are from calculations in our DFT code, another code. The quickest 26 of 28 steps that were searched afresh in both codes had the same sort of outcome, though in one a search found only a part of the path. Their r²SCAN+rVV10 barriers and other energies differed by a mean 0.018 eV (under 2%), and by at most 0.05 eV but for two reaction energies (0.13 and 0.28 eV), whose searches probably found different products. The other 2 weren't compared. RPBE has no dispersion term, so can put a state that dispersion binds, as it does a large adsorbed molecule, far too high. The methods' agreement is therefore also counted without it. A value “on a cluster” is a hybrid's on the slab, corrected to the named method on a cluster that is cut from it, and so isn't independent of that hybrid's."}], "members": [{"member": "to *GeH (a dimer bond)", "note": "Its own record lists a doubt.", "r²SCAN+rVV10": 1.55, "HSE06-D3(BJ)": 1.73, "rev-vdW-DF2": 1.47, "RPBE": 1.42}, {"member": "to *Si (a back bond)", "note": "Its own record lists a doubt.", "r²SCAN+rVV10": 1.42, "HSE06-D3(BJ)": 1.67, "rev-vdW-DF2": 1.38, "RPBE": 1.59, "ωB97M-V on a cluster": 1.7}], "agreement": {"margin": 0.03, "all methods but RPBE and ωB97M-V on a cluster": {"on_each_member's_sign": {"agree": 2, "disagree": 0}, "on_each_pair's_order": {"agree": 1, "disagree": 0}}, "all methods": {"on_each_member's_sign": {"agree": 2, "disagree": 0}, "on_each_pair's_order": {"agree": 0, "disagree": 1}}, "HSE06-D3(BJ) against r²SCAN+rVV10": {"on_each_member's_sign": {"agree": 2, "disagree": 0}, "on_each_pair's_order": {"agree": 1, "disagree": 0}, "mean_difference": 0.215, "mean_absolute_difference_as_percent_of_the_mean_size": 14.5, "mean_absolute_difference_in_changes_between_members_as_percent_of_their_mean_size": 53.8}, "rev-vdW-DF2 against r²SCAN+rVV10": {"on_each_member's_sign": {"agree": 2, "disagree": 0}, "on_each_pair's_order": {"agree": 1, "disagree": 0}, "mean_difference": -0.06, "mean_absolute_difference_as_percent_of_the_mean_size": 4.0, "mean_absolute_difference_in_changes_between_members_as_percent_of_their_mean_size": 30.8}, "RPBE against r²SCAN+rVV10": {"on_each_member's_sign": {"agree": 2, "disagree": 0}, "on_each_pair's_order": {"agree": 0, "disagree": 1}, "mean_difference": 0.02, "mean_absolute_difference_as_percent_of_the_mean_size": 10.1, "mean_absolute_difference_in_changes_between_members_as_percent_of_their_mean_size": 230.8}}}, {"quantity": "the largest rise on the whole way from the reactants to the products, any desorption included, in eV", "methods_and_checks": [{"for": ["to *GeH (a dimer bond)"], "about": "Plane-wave PAW DFT on slabs in VASP 6.6.1, with no zero-point terms. A learned potential proposed the structures, r²SCAN+rVV10 converged them, and any other method is a single point on those. Where 17 saddles from the same search were set against experiments, mostly for small molecules on silicon and metals, r²SCAN+rVV10's energy from the gas was off by 0.38 eV on average (70% of their mean size), and too low in 16. Against seven measured activation energies of eliminations from silanes, halodisilanes and germanes in the gas, r²SCAN+rVV10 with zero-point terms was off by 0.18 eV on average (8%), and missed our mark on the changes between like reactions (0.28 eV off, or about 100% of their mean size). On those molecules ωB97M-V (7%) and CCSD(T) (5%) met our marks. The highest step of one atom's removal didn't predict the measured activation energies of eight whole etches of Si and SiO₂, and missed our mark. Three of those, all by halogens or their atoms, had a stage for which no path to a stable product was found, and the other five were off by 0.8 eV on average (about 80%). These checks, and any counts of repeated searches, are from calculations in our DFT code, another code. The quickest 26 of 28 steps that were searched afresh in both codes had the same sort of outcome, though in one a search found only a part of the path. Their r²SCAN+rVV10 barriers and other energies differed by a mean 0.018 eV (under 2%), and by at most 0.05 eV but for two reaction energies (0.13 and 0.28 eV), whose searches probably found different products. The other 2 weren't compared. RPBE has no dispersion term, so can put a state that dispersion binds, as it does a large adsorbed molecule, far too high. The methods' agreement is therefore also counted without it."}, {"for": ["to *Si (a back bond)"], "about": "Plane-wave PAW DFT on slabs in VASP 6.6.1, with no zero-point terms. A learned potential proposed the structures, r²SCAN+rVV10 converged them, and any other method is a single point on those. Where 17 saddles from the same search were set against experiments, mostly for small molecules on silicon and metals, r²SCAN+rVV10's energy from the gas was off by 0.38 eV on average (70% of their mean size), and too low in 16. Against seven measured activation energies of eliminations from silanes, halodisilanes and germanes in the gas, r²SCAN+rVV10 with zero-point terms was off by 0.18 eV on average (8%), and missed our mark on the changes between like reactions (0.28 eV off, or about 100% of their mean size). On those molecules ωB97M-V (7%) and CCSD(T) (5%) met our marks. The highest step of one atom's removal didn't predict the measured activation energies of eight whole etches of Si and SiO₂, and missed our mark. Three of those, all by halogens or their atoms, had a stage for which no path to a stable product was found, and the other five were off by 0.8 eV on average (about 80%). These checks, and any counts of repeated searches, are from calculations in our DFT code, another code. The quickest 26 of 28 steps that were searched afresh in both codes had the same sort of outcome, though in one a search found only a part of the path. Their r²SCAN+rVV10 barriers and other energies differed by a mean 0.018 eV (under 2%), and by at most 0.05 eV but for two reaction energies (0.13 and 0.28 eV), whose searches probably found different products. The other 2 weren't compared. RPBE has no dispersion term, so can put a state that dispersion binds, as it does a large adsorbed molecule, far too high. The methods' agreement is therefore also counted without it. A value “on a cluster” is a hybrid's on the slab, corrected to the named method on a cluster that is cut from it, and so isn't independent of that hybrid's."}], "members": [{"member": "to *GeH (a dimer bond)", "note": "Its own record lists a doubt.", "r²SCAN+rVV10": 1.55, "HSE06-D3(BJ)": 1.73, "rev-vdW-DF2": 1.47, "RPBE": 1.42}, {"member": "to *Si (a back bond)", "note": "Its own record lists a doubt.", "r²SCAN+rVV10": 1.42, "HSE06-D3(BJ)": 1.67, "rev-vdW-DF2": 1.38, "RPBE": 1.59, "ωB97M-V on a cluster": 1.7}], "agreement": {"margin": 0.03, "all methods but RPBE and ωB97M-V on a cluster": {"on_each_member's_sign": {"agree": 2, "disagree": 0}, "on_each_pair's_order": {"agree": 1, "disagree": 0}}, "all methods": {"on_each_member's_sign": {"agree": 2, "disagree": 0}, "on_each_pair's_order": {"agree": 0, "disagree": 1}}, "HSE06-D3(BJ) against r²SCAN+rVV10": {"on_each_member's_sign": {"agree": 2, "disagree": 0}, "on_each_pair's_order": {"agree": 1, "disagree": 0}, "mean_difference": 0.215, "mean_absolute_difference_as_percent_of_the_mean_size": 14.5, "mean_absolute_difference_in_changes_between_members_as_percent_of_their_mean_size": 53.8}, "rev-vdW-DF2 against r²SCAN+rVV10": {"on_each_member's_sign": {"agree": 2, "disagree": 0}, "on_each_pair's_order": {"agree": 1, "disagree": 0}, "mean_difference": -0.06, "mean_absolute_difference_as_percent_of_the_mean_size": 4.0, "mean_absolute_difference_in_changes_between_members_as_percent_of_their_mean_size": 30.8}, "RPBE against r²SCAN+rVV10": {"on_each_member's_sign": {"agree": 2, "disagree": 0}, "on_each_pair's_order": {"agree": 0, "disagree": 1}, "mean_difference": 0.02, "mean_absolute_difference_as_percent_of_the_mean_size": 10.1, "mean_absolute_difference_in_changes_between_members_as_percent_of_their_mean_size": 230.8}}}, {"quantity": "the saddle's energy from the gas, in eV", "methods_and_checks": [{"for": ["to *GeH (a dimer bond)"], "about": "Plane-wave PAW DFT on slabs in VASP 6.6.1, with no zero-point terms. A learned potential proposed the structures, r²SCAN+rVV10 converged them, and any other method is a single point on those. Where 17 saddles from the same search were set against experiments, mostly for small molecules on silicon and metals, r²SCAN+rVV10's energy from the gas was off by 0.38 eV on average (70% of their mean size), and too low in 16. Against seven measured activation energies of eliminations from silanes, halodisilanes and germanes in the gas, r²SCAN+rVV10 with zero-point terms was off by 0.18 eV on average (8%), and missed our mark on the changes between like reactions (0.28 eV off, or about 100% of their mean size). On those molecules ωB97M-V (7%) and CCSD(T) (5%) met our marks. The highest step of one atom's removal didn't predict the measured activation energies of eight whole etches of Si and SiO₂, and missed our mark. Three of those, all by halogens or their atoms, had a stage for which no path to a stable product was found, and the other five were off by 0.8 eV on average (about 80%). These checks, and any counts of repeated searches, are from calculations in our DFT code, another code. The quickest 26 of 28 steps that were searched afresh in both codes had the same sort of outcome, though in one a search found only a part of the path. Their r²SCAN+rVV10 barriers and other energies differed by a mean 0.018 eV (under 2%), and by at most 0.05 eV but for two reaction energies (0.13 and 0.28 eV), whose searches probably found different products. The other 2 weren't compared. RPBE has no dispersion term, so can put a state that dispersion binds, as it does a large adsorbed molecule, far too high. The methods' agreement is therefore also counted without it."}, {"for": ["to *Si (a back bond)"], "about": "Plane-wave PAW DFT on slabs in VASP 6.6.1, with no zero-point terms. A learned potential proposed the structures, r²SCAN+rVV10 converged them, and any other method is a single point on those. Where 17 saddles from the same search were set against experiments, mostly for small molecules on silicon and metals, r²SCAN+rVV10's energy from the gas was off by 0.38 eV on average (70% of their mean size), and too low in 16. Against seven measured activation energies of eliminations from silanes, halodisilanes and germanes in the gas, r²SCAN+rVV10 with zero-point terms was off by 0.18 eV on average (8%), and missed our mark on the changes between like reactions (0.28 eV off, or about 100% of their mean size). On those molecules ωB97M-V (7%) and CCSD(T) (5%) met our marks. The highest step of one atom's removal didn't predict the measured activation energies of eight whole etches of Si and SiO₂, and missed our mark. Three of those, all by halogens or their atoms, had a stage for which no path to a stable product was found, and the other five were off by 0.8 eV on average (about 80%). These checks, and any counts of repeated searches, are from calculations in our DFT code, another code. The quickest 26 of 28 steps that were searched afresh in both codes had the same sort of outcome, though in one a search found only a part of the path. Their r²SCAN+rVV10 barriers and other energies differed by a mean 0.018 eV (under 2%), and by at most 0.05 eV but for two reaction energies (0.13 and 0.28 eV), whose searches probably found different products. The other 2 weren't compared. RPBE has no dispersion term, so can put a state that dispersion binds, as it does a large adsorbed molecule, far too high. The methods' agreement is therefore also counted without it. A value “on a cluster” is a hybrid's on the slab, corrected to the named method on a cluster that is cut from it, and so isn't independent of that hybrid's."}], "members": [{"member": "to *GeH (a dimer bond)", "note": "Its own record lists a doubt.", "r²SCAN+rVV10": 0.09, "HSE06-D3(BJ)": 0.41, "rev-vdW-DF2": 0.09, "RPBE": 0.75}, {"member": "to *Si (a back bond)", "note": "Its own record lists a doubt.", "r²SCAN+rVV10": -0.02, "HSE06-D3(BJ)": 0.36, "rev-vdW-DF2": 0.01, "RPBE": 0.9, "ωB97M-V on a cluster": 0.43}], "agreement": {"margin": 0.03, "all methods but RPBE and ωB97M-V on a cluster": {"on_each_member's_sign": {"agree": 1, "disagree": 0, "too_close_to_tell": 1}, "on_each_pair's_order": {"agree": 1, "disagree": 0}}, "all methods": {"on_each_member's_sign": {"agree": 1, "disagree": 0, "too_close_to_tell": 1}, "on_each_pair's_order": {"agree": 0, "disagree": 1}}, "HSE06-D3(BJ) against r²SCAN+rVV10": {"on_each_member's_sign": {"agree": 1, "disagree": 0, "too_close_to_tell": 1}, "on_each_pair's_order": {"agree": 1, "disagree": 0}, "mean_difference": 0.35, "mean_absolute_difference_as_percent_of_the_mean_size": 636.4, "mean_absolute_difference_in_changes_between_members_as_percent_of_their_mean_size": 54.5}, "rev-vdW-DF2 against r²SCAN+rVV10": {"on_each_member's_sign": {"agree": 1, "disagree": 0, "too_close_to_tell": 1}, "on_each_pair's_order": {"agree": 1, "disagree": 0}, "mean_difference": 0.015, "mean_absolute_difference_as_percent_of_the_mean_size": 27.3, "mean_absolute_difference_in_changes_between_members_as_percent_of_their_mean_size": 27.3}, "RPBE against r²SCAN+rVV10": {"on_each_member's_sign": {"agree": 1, "disagree": 0, "too_close_to_tell": 1}, "on_each_pair's_order": {"agree": 0, "disagree": 1}, "mean_difference": 0.79, "mean_absolute_difference_as_percent_of_the_mean_size": 1436.4, "mean_absolute_difference_in_changes_between_members_as_percent_of_their_mean_size": 236.4}}}, {"quantity": "the adsorption energy, in eV", "methods_and_checks": [{"for": ["to *GeH (a dimer bond)"], "about": "Plane-wave PAW DFT on slabs in VASP 6.6.1, with no zero-point terms. A learned potential proposed the structures, r²SCAN+rVV10 converged them, and any other method is a single point on those. Where 17 saddles from the same search were set against experiments, mostly for small molecules on silicon and metals, r²SCAN+rVV10's energy from the gas was off by 0.38 eV on average (70% of their mean size), and too low in 16. Against seven measured activation energies of eliminations from silanes, halodisilanes and germanes in the gas, r²SCAN+rVV10 with zero-point terms was off by 0.18 eV on average (8%), and missed our mark on the changes between like reactions (0.28 eV off, or about 100% of their mean size). On those molecules ωB97M-V (7%) and CCSD(T) (5%) met our marks. The highest step of one atom's removal didn't predict the measured activation energies of eight whole etches of Si and SiO₂, and missed our mark. Three of those, all by halogens or their atoms, had a stage for which no path to a stable product was found, and the other five were off by 0.8 eV on average (about 80%). These checks, and any counts of repeated searches, are from calculations in our DFT code, another code. The quickest 26 of 28 steps that were searched afresh in both codes had the same sort of outcome, though in one a search found only a part of the path. Their r²SCAN+rVV10 barriers and other energies differed by a mean 0.018 eV (under 2%), and by at most 0.05 eV but for two reaction energies (0.13 and 0.28 eV), whose searches probably found different products. The other 2 weren't compared. RPBE has no dispersion term, so can put a state that dispersion binds, as it does a large adsorbed molecule, far too high. The methods' agreement is therefore also counted without it."}, {"for": ["to *Si (a back bond)"], "about": "Plane-wave PAW DFT on slabs in VASP 6.6.1, with no zero-point terms. A learned potential proposed the structures, r²SCAN+rVV10 converged them, and any other method is a single point on those. Where 17 saddles from the same search were set against experiments, mostly for small molecules on silicon and metals, r²SCAN+rVV10's energy from the gas was off by 0.38 eV on average (70% of their mean size), and too low in 16. Against seven measured activation energies of eliminations from silanes, halodisilanes and germanes in the gas, r²SCAN+rVV10 with zero-point terms was off by 0.18 eV on average (8%), and missed our mark on the changes between like reactions (0.28 eV off, or about 100% of their mean size). On those molecules ωB97M-V (7%) and CCSD(T) (5%) met our marks. The highest step of one atom's removal didn't predict the measured activation energies of eight whole etches of Si and SiO₂, and missed our mark. Three of those, all by halogens or their atoms, had a stage for which no path to a stable product was found, and the other five were off by 0.8 eV on average (about 80%). These checks, and any counts of repeated searches, are from calculations in our DFT code, another code. The quickest 26 of 28 steps that were searched afresh in both codes had the same sort of outcome, though in one a search found only a part of the path. Their r²SCAN+rVV10 barriers and other energies differed by a mean 0.018 eV (under 2%), and by at most 0.05 eV but for two reaction energies (0.13 and 0.28 eV), whose searches probably found different products. The other 2 weren't compared. RPBE has no dispersion term, so can put a state that dispersion binds, as it does a large adsorbed molecule, far too high. The methods' agreement is therefore also counted without it. A value “on a cluster” is a hybrid's on the slab, corrected to the named method on a cluster that is cut from it, and so isn't independent of that hybrid's."}], "members": [{"member": "to *GeH (a dimer bond)", "note": "Its own record lists a doubt.", "r²SCAN+rVV10": -1.46, "HSE06-D3(BJ)": -1.33, "rev-vdW-DF2": -1.38, "RPBE": -0.67}, {"member": "to *Si (a back bond)", "note": "Its own record lists a doubt.", "r²SCAN+rVV10": -1.44, "HSE06-D3(BJ)": -1.31, "rev-vdW-DF2": -1.36, "RPBE": -0.68, "ωB97M-V on a cluster": -1.27}], "agreement": {"margin": 0.03, "all methods but RPBE and ωB97M-V on a cluster": {"on_each_member's_sign": {"agree": 2, "disagree": 0}, "on_each_pair's_order": {"agree": 0, "disagree": 0, "too_close_to_tell": 1}}, "all methods": {"on_each_member's_sign": {"agree": 2, "disagree": 0}, "on_each_pair's_order": {"agree": 0, "disagree": 0, "too_close_to_tell": 1}}, "HSE06-D3(BJ) against r²SCAN+rVV10": {"on_each_member's_sign": {"agree": 2, "disagree": 0}, "on_each_pair's_order": {"agree": 0, "disagree": 0, "too_close_to_tell": 1}, "mean_difference": 0.13, "mean_absolute_difference_as_percent_of_the_mean_size": 9.0, "mean_absolute_difference_in_changes_between_members_as_percent_of_their_mean_size": null}, "rev-vdW-DF2 against r²SCAN+rVV10": {"on_each_member's_sign": {"agree": 2, "disagree": 0}, "on_each_pair's_order": {"agree": 0, "disagree": 0, "too_close_to_tell": 1}, "mean_difference": 0.08, "mean_absolute_difference_as_percent_of_the_mean_size": 5.5, "mean_absolute_difference_in_changes_between_members_as_percent_of_their_mean_size": null}, "RPBE against r²SCAN+rVV10": {"on_each_member's_sign": {"agree": 2, "disagree": 0}, "on_each_pair's_order": {"agree": 0, "disagree": 0, "too_close_to_tell": 1}, "mean_difference": 0.775, "mean_absolute_difference_as_percent_of_the_mean_size": 53.4, "mean_absolute_difference_in_changes_between_members_as_percent_of_their_mean_size": null}}}, {"quantity": "the reaction energy, in eV", "methods_and_checks": [{"for": ["to *GeH (a dimer bond)"], "about": "Plane-wave PAW DFT on slabs in VASP 6.6.1, with no zero-point terms. A learned potential proposed the structures, r²SCAN+rVV10 converged them, and any other method is a single point on those. Where 17 saddles from the same search were set against experiments, mostly for small molecules on silicon and metals, r²SCAN+rVV10's energy from the gas was off by 0.38 eV on average (70% of their mean size), and too low in 16. Against seven measured activation energies of eliminations from silanes, halodisilanes and germanes in the gas, r²SCAN+rVV10 with zero-point terms was off by 0.18 eV on average (8%), and missed our mark on the changes between like reactions (0.28 eV off, or about 100% of their mean size). On those molecules ωB97M-V (7%) and CCSD(T) (5%) met our marks. The highest step of one atom's removal didn't predict the measured activation energies of eight whole etches of Si and SiO₂, and missed our mark. Three of those, all by halogens or their atoms, had a stage for which no path to a stable product was found, and the other five were off by 0.8 eV on average (about 80%). These checks, and any counts of repeated searches, are from calculations in our DFT code, another code. The quickest 26 of 28 steps that were searched afresh in both codes had the same sort of outcome, though in one a search found only a part of the path. Their r²SCAN+rVV10 barriers and other energies differed by a mean 0.018 eV (under 2%), and by at most 0.05 eV but for two reaction energies (0.13 and 0.28 eV), whose searches probably found different products. The other 2 weren't compared. RPBE has no dispersion term, so can put a state that dispersion binds, as it does a large adsorbed molecule, far too high. The methods' agreement is therefore also counted without it."}, {"for": ["to *Si (a back bond)"], "about": "Plane-wave PAW DFT on slabs in VASP 6.6.1, with no zero-point terms. A learned potential proposed the structures, r²SCAN+rVV10 converged them, and any other method is a single point on those. Where 17 saddles from the same search were set against experiments, mostly for small molecules on silicon and metals, r²SCAN+rVV10's energy from the gas was off by 0.38 eV on average (70% of their mean size), and too low in 16. Against seven measured activation energies of eliminations from silanes, halodisilanes and germanes in the gas, r²SCAN+rVV10 with zero-point terms was off by 0.18 eV on average (8%), and missed our mark on the changes between like reactions (0.28 eV off, or about 100% of their mean size). On those molecules ωB97M-V (7%) and CCSD(T) (5%) met our marks. The highest step of one atom's removal didn't predict the measured activation energies of eight whole etches of Si and SiO₂, and missed our mark. Three of those, all by halogens or their atoms, had a stage for which no path to a stable product was found, and the other five were off by 0.8 eV on average (about 80%). These checks, and any counts of repeated searches, are from calculations in our DFT code, another code. The quickest 26 of 28 steps that were searched afresh in both codes had the same sort of outcome, though in one a search found only a part of the path. Their r²SCAN+rVV10 barriers and other energies differed by a mean 0.018 eV (under 2%), and by at most 0.05 eV but for two reaction energies (0.13 and 0.28 eV), whose searches probably found different products. The other 2 weren't compared. RPBE has no dispersion term, so can put a state that dispersion binds, as it does a large adsorbed molecule, far too high. The methods' agreement is therefore also counted without it. A value “on a cluster” is a hybrid's on the slab, corrected to the named method on a cluster that is cut from it, and so isn't independent of that hybrid's."}], "members": [{"member": "to *GeH (a dimer bond)", "note": "Its own record lists a doubt. It's to the lowest product found. The path's own is -1.51 eV in r²SCAN+rVV10.", "r²SCAN+rVV10": -1.56, "HSE06-D3(BJ)": -1.37, "rev-vdW-DF2": -1.39, "RPBE": -0.92}, {"member": "to *Si (a back bond)", "note": "Its own record lists a doubt. It's to the lowest product found, which is at another bond or site than the path. The path's own is -0.69 eV in r²SCAN+rVV10.", "r²SCAN+rVV10": -1.09, "HSE06-D3(BJ)": -0.84, "rev-vdW-DF2": -0.93, "RPBE": -0.52}], "agreement": {"margin": 0.03, "all methods but RPBE": {"on_each_member's_sign": {"agree": 2, "disagree": 0}, "on_each_pair's_order": {"agree": 1, "disagree": 0}}, "all methods": {"on_each_member's_sign": {"agree": 2, "disagree": 0}, "on_each_pair's_order": {"agree": 1, "disagree": 0}}, "HSE06-D3(BJ) against r²SCAN+rVV10": {"on_each_member's_sign": {"agree": 2, "disagree": 0}, "on_each_pair's_order": {"agree": 1, "disagree": 0}, "mean_difference": 0.22, "mean_absolute_difference_as_percent_of_the_mean_size": 16.6, "mean_absolute_difference_in_changes_between_members_as_percent_of_their_mean_size": 12.8}, "rev-vdW-DF2 against r²SCAN+rVV10": {"on_each_member's_sign": {"agree": 2, "disagree": 0}, "on_each_pair's_order": {"agree": 1, "disagree": 0}, "mean_difference": 0.165, "mean_absolute_difference_as_percent_of_the_mean_size": 12.5, "mean_absolute_difference_in_changes_between_members_as_percent_of_their_mean_size": 2.1}, "RPBE against r²SCAN+rVV10": {"on_each_member's_sign": {"agree": 2, "disagree": 0}, "on_each_pair's_order": {"agree": 1, "disagree": 0}, "mean_difference": 0.605, "mean_absolute_difference_as_percent_of_the_mean_size": 45.7, "mean_absolute_difference_in_changes_between_members_as_percent_of_their_mean_size": 14.9}}}]}